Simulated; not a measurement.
{"formula": "Ca3Ni2In3", "space_group": "C2/m", "property": "optical response and colour of a metal", "method": {"name": "r²SCAN", "program": "dft", "known_error": "In our tests on 21 metals, its reflectance near 633 nm missed the measured one by 4 percentage points in the median, but by 19 to 28 in copper, TiN and AuAl₂, and in an earlier test by 38 in VN."}, "notes": ["The spectrum is that of independent particles, without local fields or spin–orbit coupling. The free electrons' damping isn't calculated, but taken as 0.1 eV. The transitions between bands are smeared by 0.1 eV, and their lifetimes, which would smooth peaks and dips, are left out.", "A reflectance is a flat surface's at normal incidence, and the colour is that of its mirror reflection in daylight. They and ε are means over polarisations. The film is free-standing and has that mean ε, and the sunlight is AM1.5G. The sphere is far smaller than the wavelength, and a value for a range is a mean over photon energy.", "The lowest plasmon is taken as the first energy at which ε₁ rises through zero with an ε₂ under 2, or under 5 if that zero is sharp. The strongest peak of energy loss can lie far higher. Over 8 eV ε₁ often grazes zero, so the plasmon can be many eV wide, and another zero could have counted. Its energy hasn't been tested against measurement."], "values": {"unscreened_plasma_energy_of_free_electrons_eV": 4.3, "least_unscreened_plasma_energy_over_polarisations_eV": 3.36, "polarisation_of_plasmon_and_onset": "in the direction in which the crystal conducts best", "lowest_plasmon_eV": 11.52, "interband_onset_eV": null, "reflectance_percent": {"450 nm": 50, "550 nm": 55, "633 nm": 58, "650 nm": 59}, "permittivity_at_633_nm": {"ε1": -5.9, "ε2": 13}, "interband_ε2": {"0.5 eV": 68, "0.75 eV": 43, "1 eV": 32, "1.25 eV": 22, "1.5 eV": 17, "2 eV": 12, "3 eV": 8.4, "5 eV": 3.8}, "plasmonic_quality_−ε1/ε2_at_633_nm": 0.46, "colour_CIELAB": {"L*": 79, "a*": 1, "b*": 5, "C*": 5}, "sunlight_absorbed_by_an_opaque_piece_percent": 37, "daylight_through_a_10_nm_film_percent": 35, "width_of_hyperbolic_range_eV": 0.0, "absorption_of_a_small_sphere_in_water_um2_per_um3": {"400 to 700 nm": 25, "700 to 1350 nm": 5.8}, "mean_interband_ε2_from_800_to_2500_nm": 33}, "structure": {"cell": {"a": 17.438, "b": 4.206, "c": 5.254, "beta": 99.72}, "sites": [["Ca", "2a", 0, 0, 0], ["Ca", "4i", 0.1622, 0, 0.577], ["Ni", "4i", 0.2255, 0, 0.0854], ["In", "2d", 0, 0.5, 0.5], ["In", "4i", 0.3586, 0, 0.9264]], "relaxed_in": "r²SCAN", "starting_structure": "a calculated one from the Alexandria database"}, "ground_state": {"method": "r²SCAN", "program": "dft", "energy_above_hull_meV_per_atom": 26, "magnetic_order": "none"}, "notes_on_the_results": {"notes": ["The free electrons' plasma energy is 4.30 eV (4.9 along b, 4.5 along a and 3.4 perpendicular to the ab plane). The plasmon is given for light polarised in the direction in which the crystal conducts best. With the transitions between bands, the lowest plasmon lies at 11.52 eV, where that polarisation's ε₁ rises through zero and ε₂, with the free electrons' part, is 0.49.", "For light polarised in the direction in which the crystal conducts best, the ε₂ of the transitions between bands is already over 1 at 0.3 eV, the lowest energy that is looked at, so no onset is given. A clear window, in which it stays under 1 just above the plasmon, is looked for only where the plasmon lies under 5 eV.", "At 633 nm, depending on the polarisation, the reflectance runs from 55 to 61%, a contrast of 6 points.", "The absorption of a small sphere of it in water has no strong, clear peak between 0.5 and 5 eV, but rises to 111 μm² per μm³ by 5 eV. The sphere's plasmon needs ε₁ near −3.5 and a small ε₂.", "From 0.64 eV to 1.01 eV, ε₁ is negative for one polarisation and positive for another. But to count as hyperbolic it has to be larger in size than ε₂ in both, and no such range is 0.05 eV wide. Within that stretch it comes nearest at 0.80 eV, where ε is −60 + 41i along b and 6.9 + 39i nearly perpendicular to the ab plane."]}, "run_times": {"this_property": ["r²SCAN single point with independent-particle optics (8 atoms, 320 k-points, 80-point k-mesh for the optics, 133 bands, k·p interpolation between the k-points): 98 s on 4 vCPUs (AMD EPYC)."]}}